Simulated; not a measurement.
{"formula": "Sr2GaSbS5", "space_group": "Cmc2_1", "property": "Pockels effect", "method": {"name": "r²SCAN perturbation theory for χ⁽²⁾, the Raman tensors, the Born charges and the vibrations at Γ, in a clamped cell at 0 K and at low optical frequency", "program": "The DFT code, with our own scripts for combining those by Veithen, Gonze and Ghosez's formula", "known_error": "In our tests of χ⁽²⁾, from which the electrons' part follows, on 17 crystals with gaps over 1.5 eV in r²SCAN, a main entry was typically 15% from the one measured with infrared light and at worst 3 times it, in NaNO₂, and small entries were far rougher."}, "notes": ["The electrons' response keeps r²SCAN's own gap, which is about 1.7 eV on its k-mesh, though a mesh can miss the band edges. The electrons' part of r doesn't rest on the vibrations, and is given for its own best directions.", "The values leave out spin–orbit coupling.", "The remaining notes are on the crystal's structure and ground state.", "The gap in r²SCAN is typically 20 to 30% too narrow, by our tests."], "caution": "Some of these results are doubtful; see the notes after them.", "structure": {"cell": {"a": 3.949, "b": 17.59, "c": 12.548}, "sites": [["Sr", "4a", 0, 0.1132, 0], ["Sr", "4a", 0, 0.1268, 0.3528], ["Ga", "4a", 0, 0.452, 0.2653], ["Sb", "4a", 0, 0.202, 0.6461], ["S", "4a", 0, 0.0153, 0.6749], ["S", "4a", 0, 0.2858, 0.0006], ["S", "4a", 0, 0.3249, 0.3078], ["S", "4a", 0, 0.3405, 0.6745], ["S", "4a", 0, 0.4917, 0.9253]], "relaxed_in": "r²SCAN", "starting_structure": "a calculated one from the Alexandria database"}, "values": {"largest_r_pm_per_V": null, "largest_n3r_pm_per_V": null, "largest_n3r_over_the_permittivity_along_the_field_pm_per_V": null, "largest_electrons_part_pm_per_V": 1.14, "refractive_indices_for_light_polarised": {"along a": 2.702, "along b": 2.437, "along c": 2.418}}, "ground_state": {"method": "r²SCAN", "program": "dft", "energy_above_hull_meV_per_atom": 31, "magnetic_order": "none"}, "notes_on_the_results": {"notes": ["No r is given. A vibration at Γ is imaginary, at 42i cm⁻¹, so in r²SCAN the crystal would distort, unless zero-point motion or heat holds it. The ions' response is given only at a minimum. That vibration's kinetic energy is 59% Sb and 36% S. Moving the atoms along the vibration at 42i cm⁻¹ would lower the space group to Cc."]}, "run_times": {"this_property": ["r²SCAN DFPT Raman tensors and χ⁽²⁾ with their ground state (18 atoms, 24 k-points, 162-point k-mesh for the density and further k-points of its own for the field's response): 8.4 min on 16 vCPUs (Intel Xeon).", "r²SCAN DFPT Γ-point phonons, permittivity and Born charges with their ground state (18 atoms, 40 k-points, further k-points of its own for the field's response): 2.4 min on 16 vCPUs (Intel Xeon).", "Together these used 2.9 vCPU-hours."]}}